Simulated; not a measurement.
{"formula": "HfZrPt6", "space_group": "P6_3/mmc", "property": "orbital make-up of the electronic states", "method": {"name": "r²SCAN, with Löwdin's projections of the states", "program": "our DFT code", "known_error": "In our tests on 61 crystals, our DFT code and VASP agreed within 0.05 eV on a centre and 1 point on a share nine times in ten, but another choice of orbitals often changes a share by 10 to 60% of itself, and typically moves a centre by 0.1 eV, or by 0.3 for an early metal's d and 0.7 for a metal's p."}, "notes": ["Our DFT code projects the states on free atoms' orbitals, made orthogonal by Löwdin's method, and our own script averages over energy, so counts and shares are approximate.", "A shell's centre is the mean energy of the middle 80% of its filled states, over all its element's atoms, and its marks are the means around their 10% and 90% points. Its count includes its share of the bonds, so a formally empty shell has one too.", "Energies are from the Fermi level, and states are counted down to −12 eV, or −17 for Hf 5d and Zr 4d. A shell may have gaps between its marks, so its centre is a mean and needn't be a level. Weight in a distant band can pull a mark far out, and the centre too.", "Densities of states are of both spins, and are converged to about 5%, except beside narrow peaks and in dips. Those at the Fermi level are averaged over about 0.1 eV, so beside a steep edge they take in its tail.", "The rest of the states lies in shells that aren't named, such as most elements' outer s, or in no orbital, as between the atoms. Most metals' empty p shells aren't projected on, so their neighbours' counts and shares take in part of that weight.", "These states are calculated without spin–orbit coupling, which would split Hf 5d and Pt 5d."], "values": {"filled_shells": {"Hf 5d": {"electrons_per_atom": 2.9, "centre_eV": -3.88, "lower_mark_eV": -6.6, "upper_mark_eV": -1.4}, "Zr 4d": {"electrons_per_atom": 2.9, "centre_eV": -4.1, "lower_mark_eV": -6.6, "upper_mark_eV": -1.4}, "Pt 5d": {"electrons_per_atom": 9.0, "centre_eV": -3.85, "lower_mark_eV": -6.1, "upper_mark_eV": -1.5}}, "states_at_the_fermi_level_per_eV_per_atom": 0.1, "mean_states_per_eV_per_atom_in_ranges_from_the_fermi_level": {"−1.5 to 0 eV": 0.54, "−0.3 to 0 eV": 0.11, "0 to 0.3 eV": 0.14, "0 to 1.5 eV": 0.57}, "shares_at_the_fermi_level_percent": {"Pt 5d": 48, "Zr 4d": 9, "Hf 5d": 6, "the rest": 37}, "states_at_the_fermi_level_per_eV_per_atom_of_its_element": {"Hf 5d": 0.05, "Zr 4d": 0.072, "Pt 5d": 0.064}}, "structure": {"cell": {"a": 5.677, "c": 9.276}, "sites": [["Hf", "2a", 0, 0, 0], ["Zr", "2c", "1/3", "2/3", 0.25], ["Pt", "6g", 0.5, 0, 0], ["Pt", "6h", 0.8303, 0.6606, 0.25]], "relaxed_in": "r²SCAN", "starting_structure": "a calculated one, made by putting other elements into a structure from the Materials Project or the Crystallography Open Database and relaxing it with the learned potential PET-OMat"}, "ground_state": {"method": "r²SCAN", "program": "our DFT code", "energy_above_hull_meV_per_atom": 3, "magnetic_order": "none"}, "notes_on_the_results": {"notes": ["Within 1.5 eV of the Fermi level the density of states, per eV and atom and averaged over about 0.1 eV, is highest (1.59) at +1.35 eV. Within 1.5 eV of the Fermi level it is lowest (0.086) at −0.10 eV."]}, "run_times": {"this_property": ["Our DFT code, r²SCAN single point with density of states (16 atoms, 196 k-points, 1,372-point k-mesh for the density of states): 37 s on 16 vCPUs (Intel Xeon)."]}}